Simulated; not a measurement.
{"formula": "SrCu2O2", "space_group": "I4_1/amd", "property": "a U for most anions' p and metals' d shells, and the gap", "method": {"name": "ACBN0, starting from the crystal as relaxed in r²SCAN", "program": "Octopus 16.4; Quantum ESPRESSO 7.5", "run_in": "PBEsol+U by ACBN0", "as_run": ["Octopus calculated a U, less its J, for each shell below, from its own orbitals and occupations by ACBN0, self-consistently in PBEsol, without spin or spin–orbit coupling and with no atom moved."], "by_quantity": ["band gap: PBEsol with ACBN0's U's"], "in_general": "ACBN0 gives most anions' p shells and most metals' filled or filling d shells a U, from their Hartree–Fock energy, self-consistently in PBEsol without spin–orbit coupling. Its orbitals aren't orthogonalised, which can change gaps by 1 eV. A magnet starts from its ground state's order, and its orbitals' states aren't searched. On 67 crystals, four magnetic, our tests missed measured gaps by 0.5 eV on average, and by up to 2.4. Octopus calculates the U's and the bands, and Quantum ESPRESSO checks the gap with the same U's. Our own scripts read the gaps from them."}, "notes": ["Octopus calculated a U, less its J, for each shell below, from its own orbitals and occupations by ACBN0, self-consistently in PBEsol, without spin or spin–orbit coupling and with no atom moved.", "Hubbard U: Cu 3d 8.27 and O 2p 2.37 eV. No other shell gets one. A state counts towards a U by its share on that shell, so the U is smaller, often by half, where the shell's band mixes with another.", "The band edges were sought on the k-mesh, and at the ground state's own edges and nearest valleys."], "structure": {"origin_choice": 2, "cell": {"a": 5.459, "c": 9.795}, "sites": [["Sr", "4a", 0, 0.75, 0.125], ["Cu", "8d", 0, 0, 0.5], ["O", "8e", 0, 0.25, 0.1251]], "relaxed_in": "r²SCAN", "starting_structure": "a calculated one from the Materials Project"}, "values": {"band_gap_by_ACBN0_in_eV": 2.73, "mean_U_of_the_most_electronegative_anion's_p_shell_by_ACBN0_in_eV": 2.4}, "notes_on_the_results": {"notes": ["Band gap: those U's give 2.73 eV (Quantum ESPRESSO, which checks it, gives 2.73 eV). It is direct. In plain PBEsol, on the same structure, the gap is 1.75 eV."]}, "run_times": {"this_calculation": ["Octopus, PBEsol ACBN0 self-consistent DFT+U ground state with a second run without U (10 atoms, 4×4×4 k-mesh, 38×32×38 real-space grid): 24 min on 16 vCPUs (AMD EPYC)."]}}